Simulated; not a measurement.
{"formula": "Sr3YCoO6", "space_group": "R-3c", "property": "electric field gradients and quadrupole couplings", "method": {"name": "r²SCAN+U (U = 2.3 eV on Co)", "program": "dft", "known_error": "In our tests on 74 crystals, none a known magnet or with a U, 83 quadrupole couplings lay typically 10% from the measured ones, but small ones can be far off, and in four salts with nearly degenerate d orbitals Fe's Mössbauer splittings were mostly 1.6 to 3 times too large."}, "notes": ["The gradients are for atoms at rest. Vzz is the tensor's principal value of largest size. A coupling is the size of eQVzz/h, for the isotope's tabulated quadrupole moment Q (Stone, IAEA, INDC(NDS)-0833, 2021).", "The remaining notes are on the crystal's structure and ground state.", "In a compound of low-spin Fe, Co or Ni without moments, the gap in r²SCAN+U can be too wide as well as too narrow."], "caution": "Some of these results are doubtful; see the notes after them.", "values": {"sites": {"Sr": {"Vzz_1e21_V_per_m2": -6.19, "asymmetry": 0.98, "isotope": "87Sr", "quadrupole_coupling_size_MHz": 45.6, "highest_NQR_line_MHz": 6.97}, "Y": {"Vzz_1e21_V_per_m2": -19.7, "asymmetry": 0.0}, "Co": {"Vzz_1e21_V_per_m2": 0.48, "asymmetry": 0.0, "Vzz_axis": "along c", "isotope": "59Co", "quadrupole_coupling_size_MHz": 4.88, "highest_NQR_line_MHz": 1.05}, "O": {"Vzz_1e21_V_per_m2": 7.06, "asymmetry": 0.21, "isotope": "17O", "quadrupole_coupling_size_MHz": 4.37, "highest_NQR_line_MHz": 1.3}}}, "structure": {"cell": {"a": 9.689, "c": 11.137}, "sites": [["Sr", "18e", 0.3689, 0, 0.25], ["Y", "6a", 0, 0, 0.25], ["Co", "6b", 0, 0, 0], ["O", "36f", 0.0214, 0.1736, 0.393]], "relaxed_in": "r²SCAN+U (U = 2.3 eV on Co)", "starting_structure": "a guess, made by putting other elements into another crystal's structure, and relaxing or resizing it with learned potentials"}, "ground_state": {"method": "r²SCAN+U", "program": "dft", "energy_above_hull_meV_per_atom": 0, "magnetic_order": "none"}, "notes_on_the_results": {"notes": ["By Löwdin's projections, Co's d orbitals hold 7.31 electrons, and dxy + dx²−y² − (dxz + dyz)/2 − dz² is +0.03, with z along the axis of Vzz. These counts move charge from anions to cations, so they compare only between sites with like neighbours, and to about 0.03 electron. A positive imbalance makes Vzz more positive, but uneven p orbitals, which aren't counted, often outweigh it.", "Where the asymmetry is near 1, Vzz's sign and axis say little."]}, "run_times": {"this_property": ["r²SCAN+U single point with electric field gradients (22 atoms, 128 k-points): 22 s on 4 vCPUs (AMD EPYC).", "r²SCAN+U single point (22 atoms, 128 k-points): 30 s on 4 vCPUs (AMD EPYC).", "Together these used 3.5 vCPU-minutes."]}}